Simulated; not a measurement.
{"formula": "CdAl2S4", "space_group": "I-4", "property": "phonon spectrum", "method": {"name": "harmonic phonons by finite displacements in r²SCAN", "program": "The DFT code for the forces and phonopy 4.13 for the interpolation, with our own scripts for the force constants and sums", "known_error": "In our tests of r²SCAN on insulators without moments, the highest optical frequency at Γ, without any longitudinal shift, was typically 1.3% from the measured one (91 crystals) and the entropy at 298 K 1.2% (62), with nine in ten within about 6 and 4%, but one soft polar mode was 30% too low."}, "notes": ["The force constants are from frozen waves at 4 distinct wavevectors, on a superlattice that is at least 11 Å across.", "The LO–TO splitting is from Born charges and ε∞ found by perturbation theory with r²SCAN.", "The optical frequencies at Γ are without the shift of the longitudinal modes.", "The sums over the modes are given whether or not the crystal survives to each temperature, and leave out anharmonicity and thermal expansion.", "An instability between the calculated wavevectors could be missed, as could a weak one to a uniform strain.", "The Debye temperature is that of a Debye spectrum with the same mean frequency, and can lie far from the usual one, which rests on the sound waves.", "The dispersion's lines are in the reciprocal axes of the conventional cell, and run from Γ up to the wave that doubles the primitive cell. A point with * is interpolated, which is least sure for the lowest branches, and can make a real mode imaginary. At ζ = 0 the longitudinal modes have their shift for that direction.", "Wavevectors q are in the reciprocal axes of the conventional cell.", "The remaining notes are on the crystal's structure and ground state.", "The gap in r²SCAN is typically 20 to 30% too narrow, by our tests."], "structure": {"cell": {"a": 5.597, "c": 10.163}, "sites": [["Cd", "2a", 0, 0, 0], ["Al", "2b", 0, 0, 0.5], ["Al", "2c", 0, 0.5, 0.25], ["S", "8g", 0.2361, 0.2202, 0.6339]], "relaxed_in": "r²SCAN", "starting_structure": "a measured one from the Crystallography Open Database"}, "values": {"has_imaginary_modes": false, "highest_frequency_cm-1": 501, "optical_frequencies_at_gamma_cm-1": [91, 91, 95, 183, 183, 201, 212, 255, 255, 288, 305, 374, 405, 423, 423, 446, 449, 449], "highest_longitudinal_frequency_at_gamma_cm-1": 501, "frequencies_at_zone_boundary_cm-1": {"q = (1/2, 0, 1/2)": [48, 75, 81, 88, 113, 132, 154, 171, 201, 223, 235, 248, 287, 314, 352, 414, 433, 435, 450, 467, 481], "q = (1/2, 1/2, 0)": [55, 60, 66, 95, 121, 126, 133, 166, 208, 233, 240, 248, 284, 332, 340, 418, 429, 446, 447, 463, 471], "q = (0, 0, 1)": [61, 61, 67, 121, 121, 140, 154, 154, 177, 220, 251, 251, 268, 319, 344, 428, 428, 456, 464, 464, 479]}, "dispersion_cm-1": {"(ζ, 0, 0)": {"ζ = 0": [0, 0, 0, 91, 95, 97, 183, 184, 201, 212, 255, 263, 288, 305, 374, 405, 423, 435, 446, 449, 501], "ζ = 1/4*": [39, 45, 59, 88, 101, 104, 169, 178, 204, 215, 244, 262, 290, 308, 365, 406, 429, 438, 441, 456, 495], "ζ = 1/2*": [53, 73, 81, 94, 113, 122, 150, 171, 203, 225, 232, 254, 286, 315, 348, 416, 432, 441, 447, 462, 482], "ζ = 3/4*": [59, 69, 73, 110, 118, 137, 147, 163, 191, 227, 243, 247, 275, 321, 339, 430, 431, 446, 463, 467, 470], "ζ = 1": [61, 61, 67, 121, 121, 140, 154, 154, 177, 220, 251, 251, 268, 319, 344, 428, 428, 456, 464, 464, 479]}, "(ζ, ζ, 0)": {"ζ = 0": [0, 0, 0, 91, 95, 97, 183, 184, 201, 212, 255, 263, 288, 305, 374, 405, 423, 435, 446, 449, 501], "ζ = 1/8*": [27, 35, 45, 92, 94, 100, 175, 180, 204, 213, 254, 257, 292, 307, 370, 406, 425, 436, 445, 452, 497], "ζ = 1/4*": [47, 57, 76, 93, 100, 108, 159, 170, 207, 218, 247, 250, 295, 311, 360, 410, 428, 438, 447, 457, 487], "ζ = 3/8*": [54, 64, 71, 95, 111, 125, 141, 165, 208, 227, 242, 247, 290, 321, 350, 416, 427, 442, 449, 461, 475], "ζ = 1/2": [55, 60, 66, 95, 121, 126, 133, 166, 208, 233, 240, 248, 284, 332, 340, 418, 429, 446, 447, 463, 471]}, "(0, 0, ζ)": {"ζ = 0": [0, 0, 0, 91, 91, 98, 183, 183, 211, 212, 255, 255, 299, 305, 374, 420, 423, 423, 449, 449, 494], "ζ = 1/4*": [25, 25, 38, 93, 93, 100, 180, 180, 203, 218, 255, 255, 294, 308, 368, 424, 424, 428, 451, 451, 492], "ζ = 1/2*": [45, 45, 62, 100, 100, 110, 172, 172, 192, 221, 253, 253, 283, 311, 356, 426, 426, 441, 456, 456, 488], "ζ = 3/4*": [57, 57, 67, 112, 112, 130, 161, 161, 182, 221, 252, 252, 273, 316, 347, 428, 428, 451, 462, 462, 482], "ζ = 1": [61, 61, 67, 121, 121, 140, 154, 154, 177, 220, 251, 251, 268, 319, 344, 428, 428, 456, 464, 464, 479]}}, "density_of_states": {"bin_width_cm-1": 40, "percent_of_modes": [1, 13, 11, 8, 6, 10, 9, 8, 5, 1, 12, 14, 2]}, "mean_frequency_cm-1": 257, "mean_frequency_by_element_cm-1": {"Cd": 98, "Al": 332, "S": 258}, "debye_temperature_of_the_mean_frequency_K": 492, "widest_gap_cm-1": 31, "branch_groups": [{"branches": 3, "range_cm-1": [0, 81], "kinetic_energy_percent": {"Cd": 71, "S": 23}}, {"branches": 10, "range_cm-1": [87, 299], "kinetic_energy_percent": {"S": 70, "Al": 21}}, {"branches": 2, "range_cm-1": [305, 374], "kinetic_energy_percent": {"S": 91}}, {"branches": 6, "range_cm-1": [405, 501], "kinetic_energy_percent": {"Al": 59, "S": 41}}], "zero_point_energy_meV_per_atom": 47.7, "vibrational_free_energy_meV_per_atom": {"50 K": 47, "100 K": 44, "200 K": 30, "298 K": 7, "600 K": -105, "1000 K": -310}, "vibrational_entropy_J_per_K_mol_atoms": {"50 K": 3.0, "100 K": 8.5, "200 K": 18.8, "298 K": 26.8, "600 K": 42.8, "1000 K": 55.2}, "isochoric_heat_capacity_J_per_K_mol_atoms": {"50 K": 5.3, "100 K": 11.1, "200 K": 18.4, "298 K": 21.4, "600 K": 24.0, "1000 K": 24.6}, "isochoric_specific_heat_at_298_K_J_per_g_K": 0.509, "mean_on_site_force_constant_N_per_m": {"Cd": 95, "Al": 210, "S": 155}, "rms_displacement_along_one_axis_at_298_K_Å": {"Cd": 0.121, "Al": 0.099, "S": 0.106}, "rms_displacement_along_one_axis_at_0_K_Å": {"Cd": 0.046, "Al": 0.052, "S": 0.053}, "rms_displacement_by_axis_at_298_K_Å": {"Cd": {"c": 0.135, "perpendicular to c": 0.113}, "Al": {"c": 0.098, "perpendicular to c": 0.1}, "S": {"c": 0.108, "perpendicular to c": 0.104}}}, "measured": ["The measured highest Raman-active phonon that isn't an LO mode is 447 cm⁻¹, at room temperature, by Raman scattering, on a single crystal (Sans et al., Journal of Physical Chemistry C, 2014).", "A measured frequency includes anharmonicity, which a harmonic one leaves out, and a mode that the measurement doesn't see can lie higher."], "ground_state": {"method": "r²SCAN", "program": "dft", "energy_above_hull_meV_per_atom": 0, "magnetic_order": "none"}, "notes_on_the_results": {"notes": ["The zone's boundary is listed only where a wave doubles the cell. The softest mode there has 66% of its kinetic energy on Cd and 25% on S, and moves the atoms mostly along c. Cd moves furthest."]}, "run_times": {"this_property": ["r²SCAN single point, 51 runs: from 12 s (7 atoms, 128 k-points) to 37 s (14 atoms, 64 k-points) on 4 vCPUs (AMD EPYC), summing to 22 min.", "r²SCAN DFPT permittivity and Born charges with their ground state (7 atoms, 4×4×4 k-mesh, further k-points of its own for the field's response): 28 s on 4 vCPUs (AMD EPYC).", "phonopy, phonon spectrum and thermal properties from given force constants (7 atoms): 2 s on 4 vCPUs (AMD EPYC).", "phonopy, phonon density of states from given force constants (7 atoms): 2 s on 4 vCPUs (AMD EPYC).", "phonopy, phonon dispersion from given force constants (7 atoms): 1 s on 4 vCPUs (AMD EPYC).", "Together these used 90 vCPU-minutes."]}}